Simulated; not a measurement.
{"material": "amorphous Si₆₃Al₃₇ oxynitride with 19% N", "family": "silicate glasses and oxynitrides", "design": {"base": "Al", "second": "Si", "second_percent": 63, "third": null, "third_percent": 0, "fourth": null, "fourth_percent": 0, "nitrogen": 19}, "nominal_atomic_percent": {"Al": 13.92, "N": 11.85, "O": 50.52, "Si": 23.71}, "method": "The learned potential PET-MAD-S 1.6 cooled 6 melts of about 101 atoms (starting temperature 3600 to 4100 K) at 80 to 91 K/ps, with its pressure corrected to DFT's, to 45% of their starting temperature, and then to 300 K in a few ps. r²SCAN+rVV10 then relaxed each glass's atoms and volume at 0 K. Springs kept the hot anions from pairing. So fast a quench leaves more disorder than a real glass has, and the composition may really crystallise or unmix. VASP then calculated the cells in r²SCAN+rVV10 at one k-point, without spin. A cell counts as relaxed if no force is over 0.15 eV/Å. A learned potential proposes how the ions follow a strain or a field, and directions in which it slides are pinned. That can leave one cell's modulus a fifth too high. The moduli are Voigt's averages, an upper bound. Neighbours are counted within 1.32 times the cation's usual distance to its three nearest anions, and their means are over the cations. The mean bond length averages each kind of bond's median. The formation energy is from the elements' crystals and molecules, whose runs had their own cutoff and k-meshes, with no correction. The electrons' responses are plain r²SCAN's. The spectrum is of independent electrons on a finer mesh, with the empty bands raised by HSE06's shift. Tauc's line is fitted where α is 30,000 to 200,000 per cm, and no gap is given where it ends well below the cells' lowest transitions. The index is at 633 nm, from ε∞ in a finite field, with that spectrum's dispersion.", "check_against_measurements": {"summary": "Against measurements on dense films and bulk glasses of oxides and oxynitrides, this method's mean error, and its root-mean-square error in a change, were: density 1% low and 5% (45 cases); Young's modulus 18% low and 21% (29 cases); index 1% high and 3% (34 cases); dielectric constant κ 3% low and 37% (76 cases); Tauc gap 13% low and 23% (31 cases, and 1 with no value). Over amorphous materials of all sorts, they were 1% high and 2% for 50 bond lengths, and 1% high and 13% for 53 coordination numbers. No formation energy or thermal conductivity was compared.", "properties": {"density": {"bar": "met", "least_change_taken_as_resolved": "12%"}, "Young's modulus": {"bar": "missed, with an error in a change of 21% (23% among films), against a bar of 11% and 64% for predicting no change", "least_change_taken_as_resolved": "26%"}, "refractive index": {"bar": "missed, with an error in a change of 4.1% among films, against a bar of 3.5% and 19% for predicting no change", "least_change_taken_as_resolved": "7%"}, "dielectric constant κ": {"bar": "missed, with an error in a change of 37% (45% among films), against a bar of 15% and 90% for predicting no change", "least_change_taken_as_resolved": "45%"}, "Tauc gap": {"bar": "missed, with an error in a change of 23%, against a bar of 9% and 39% for predicting no change", "least_change_taken_as_resolved": "26%"}, "mean bond length": {"bar": "missed, with an error in a change of 2.7% among films, against a bar of 2% and 22% for predicting no change", "least_change_taken_as_resolved": "4%"}, "mean coordination number": {"bar": "missed, with an error in a change of 13% (15% among films), against a bar of 10% and 69% for predicting no change", "least_change_taken_as_resolved": "17%"}}}, "density_g_per_cm3": {"mean": 2.668, "standard_error": 0.039, "cells": 6}, "youngs_modulus_gpa": {"mean": 117.036, "standard_error": 3.713, "cells": 6}, "refractive_index": {"mean": 1.633, "standard_error": 0.012, "cells": 4}, "static_dielectric_constant": {"mean": 6.103, "standard_error": 0.261, "cells": 4}, "tauc_gap_ev": {"mean": 5.844, "standard_error": 0.034, "cells": 4}, "mean_coordination": {"mean": 4.096, "standard_error": 0.029, "cells": 6}, "mean_bond_length_angstrom": {"mean": 1.713, "standard_error": 0.001, "cells": 6}, "formation_energy_ev_per_atom": {"mean": -2.606, "standard_error": 0.007, "cells": 6}, "reuss_lower_bound_on_youngs_modulus_gpa": 108.46, "neighbours": {"Al": {"N": {"number": 0.929, "median_distance_angstrom": 1.857}, "O": {"number": 3.31, "median_distance_angstrom": 1.803}}, "N": {"Al": {"number": 1.083, "median_distance_angstrom": 1.857}, "Si": {"number": 2.056, "median_distance_angstrom": 1.712}}, "O": {"Al": {"number": 0.908, "median_distance_angstrom": 1.803}, "Si": {"number": 1.405, "median_distance_angstrom": 1.628}}, "Si": {"N": {"number": 1.028, "median_distance_angstrom": 1.712}, "O": {"number": 2.986, "median_distance_angstrom": 1.628}}}, "spectrum": {"note": "Near and below the gap it includes the defect states that so fast a quench leaves.", "photon_energy_ev": [4.8, 5.3, 5.8, 6.3, 6.8, 7.3, 7.8, 8.3, 8.8], "epsilon_2": [0.004, 0.014, 0.062, 0.095, 0.21, 0.369, 0.612, 0.92, 1.296]}, "notes_on_the_results": {"remarks": ["HSE06's highest filled and lowest empty levels at Γ, which may be a defect's, lie 4.76, 4.91, 4.59, 4.52 eV apart in the cells. It puts the six levels on each side of the gap 1.00 eV further apart, on average, than r²SCAN does.", "Tauc's line is fitted to the cells' mean r²SCAN spectrum of independent electrons, raised by that much, where α is 30,000 to 200,000 cm⁻¹. α first reaches 10,000 cm⁻¹ at 5.75 eV and 100,000 cm⁻¹ at 7.65 eV.", "The cells' own indices are 1.652, 1.599, 1.651, 1.631, and those cells' mean density is 2.637 g/cm³."]}, "run_times": ["melt and quench on the learned potential PET-MAD-S 1.6 (with VASP's single points, to correct its pressure), 6 runs (101 atoms): 2,786 to 7,246 s each on 4 vCPUs (AMD EPYC, Intel Xeon).", "r²SCAN+rVV10 relaxation in VASP, 6 runs (101 atoms): 277 to 835 s each on 16 vCPUs (AMD EPYC, Intel Xeon).", "r²SCAN response to a field in VASP, 4 runs (101 atoms): 467 to 1,334 s each on 16 vCPUs (AMD EPYC, Intel Xeon).", "r²SCAN+rVV10 force constants in VASP, 4 runs (101 atoms): 384 to 692 s each on 16 vCPUs (AMD EPYC, Intel Xeon).", "r²SCAN+rVV10 elastic constants in VASP, 6 runs (101 atoms): 530 to 1,155 s each on 16 vCPUs (AMD EPYC, Intel Xeon).", "HSE06 levels in VASP, 4 runs (101 atoms): 84 to 201 s each on 16 vCPUs (AMD EPYC, Intel Xeon).", "r²SCAN optical spectrum in VASP, 4 runs (101 atoms): 309 to 611 s each on 16 vCPUs (AMD EPYC, Intel Xeon)."]}